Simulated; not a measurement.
{"formula": "Y5Sc5Si6", "space_group": "Amm2", "property": "magnetic ordering temperature, exchange couplings and magnons", "method": {"name": "r²SCAN linear response, with a classical Monte Carlo", "program": "The DFT code and UppASD 6.0.2"}, "notes": ["The spins are turned slightly, with all the electrons free to relax, and the energy is mapped on E = −Σ J e·e over pairs of unit vectors, so a positive J favours parallel spins.", "The response is on a k-mesh of 288 points, with 172 empty bands and a smearing of 0.1 eV.", "The model leaves out anisotropy, which can hold a collinear order against a small gain.", "The Curie–Weiss temperature is much rougher than an ordering temperature, and can have the wrong sign where couplings compete.", "A coupling's neighbours are the number of such pairs that an atom of its first site has, on average.", "An element's sites are numbered as they come in the structure."], "caution": "Some of these results are doubtful; see the notes after them.", "structure": {"cell": {"a": 6.026, "b": 14.192, "c": 8.246}, "sites": [["Y", "2a", 0, 0, 0], ["Y", "4d", 0, 0.1216, 0.3723], ["Y", "4e", 0.5, 0.1226, 0.1266], ["Sc", "2b", 0.5, 0, 0.4979], ["Sc", "8f", 0.2507, 0.1662, 0.7475], ["Si", "2a", 0, 0, 0.648], ["Si", "2b", 0.5, 0, 0.8447], ["Si", "4d", 0, 0.1996, 0.0503], ["Si", "4e", 0.5, 0.1947, 0.4506]], "relaxed_in": "r²SCAN", "starting_structure": "a calculated one from the Materials Project"}, "values": {"curie_temperature_K": null, "mean_field_temperature_K": null, "curie_weiss_temperature_K": 14, "model_keeps_the_order": false, "magnon_bandwidth_meV": null, "mean_spins_with_what_they_induce_μB": {"Sc1": 0.04, "Sc2": 0.17}, "chief_couplings": [{"pair": "Sc2–Sc2", "distance_Å": 3.0, "neighbours": 1, "J_meV": 0.58}, {"pair": "Sc2–Sc2", "distance_Å": 3.02, "neighbours": 1, "J_meV": 0.54}, {"pair": "Sc2–Sc2", "distance_Å": 4.72, "neighbours": 1, "J_meV": 0.63}, {"pair": "Sc2–Sc2", "distance_Å": 4.76, "neighbours": 2, "J_meV": 0.85}, {"pair": "Sc2–Sc2", "distance_Å": 5.63, "neighbours": 4, "J_meV": 0.06}, {"pair": "Sc2–Sc2", "distance_Å": 6.03, "neighbours": 2, "J_meV": -0.12}, {"pair": "Sc1–Sc2", "distance_Å": 3.47, "neighbours": 4, "J_meV": 0.32}]}, "ground_state": {"method": "r²SCAN", "program": "dft", "energy_above_hull_meV_per_atom": 9, "magnetic_order": "ferromagnetic", "kind_of_order_is_decided_in_this_method": false}, "notes_on_the_results": {"notes": ["No d or f shell in it has a moment of over 0.25 μB, so the model takes the atoms with the largest moments for its spins. Such moments needn't act as rigid spins, so its temperatures may be far off.", "In this calculation it is a metal.", "All of one atom's couplings add up to: Sc1 +1.29, Sc2 +3.74 meV. The model fades them out between 7 and 14 Å, and each sum is of the faded ones, though the chief couplings are given whole.", "Cooled in UppASD, the model ends in another collinear order, 0.12 meV per spin below this order. That gain is 6.8% of the cooled state's energy. In that state the Sc2–Sc2 pairs at 3.02 Å that are parallel in this order have a mean cosine of −1.00, and the Sc2–Sc2 pairs at 7.68 Å that are parallel in this order have a mean cosine of −1.00.", "In a classical Monte Carlo (UppASD) the cooled state orders at 9.3 K, against 14 K in mean field. Since that state isn't the collinear order that was calculated, neither of its temperatures is given as a value. Couplings from small turns may not hold so far from the calculated order, so they suggest only that turning some spins would lower it. Moments this small change their size as they turn, which the model leaves out, so the temperatures may be wrong by a factor of two or more.", "The remaining notes are on the crystal's structure and ground state.", "The magnetic order is undecided, since the lowest states are too close to rank with confidence. DFT often gives a metal weak moments that the real one lacks, so this one's may not be real."]}, "run_times": {"this_property": ["r²SCAN single point (16 atoms, 48 k-points, spin-polarised, light settings): 53 s on 4 vCPUs (AMD EPYC).", "r²SCAN single point with exchange couplings (16 atoms, 288 k-points, spin-polarised): 55 min on 16 vCPUs (AMD EPYC).", "UppASD, classical Heisenberg Monte Carlo temperature scan with the model's ground state (5 spins and 395 couplings per cell, supercells of some thousands of spins): 73 s on 16 vCPUs (Intel Xeon).", "Together these used 15 vCPU-hours."]}}